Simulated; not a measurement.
{"formula": "Cs6H2BrF3", "space_group": "C2/m", "property": "Bader charges", "method": {"name": "r²SCAN+rVV10, with Bader's analysis of the density", "program": "our DFT code", "known_error": "In our tests on over 100 crystals, our DFT code's and VASP's mean charges of an element differed by 0.01 e in the median, and by about 0.3 e at most, in perchlorates, where our DFT code's match a calculation with all the electrons."}, "notes": ["A Bader charge is not an oxidation state: in a salt it's usually smaller, and in an alloy it also counts how the atoms share the space.", "Our own script averages the atoms' charges, and gives any maximum of the density on a bond between two like atoms of a non-metal or metalloid to those atoms.", "The remaining notes are on the crystal's structure and ground state.", "The gap in r²SCAN+rVV10 is typically 20 to 30% too narrow, by our tests."], "values": {"mean_charges_e": {"Cs": 0.84, "H": -0.77, "Br": -0.81, "F": -0.89}, "mean_basin_volumes_Å3": {"Cs": 38.8, "H": 22.2, "Br": 42.2, "F": 18.7}}, "structure": {"cell": {"a": 19.545, "b": 4.41, "c": 9.041, "beta": 104.67}, "sites": [["Cs", "4i", 0.1634, 0, 0.5893], ["Cs", "4i", 0.1805, 0, 0.0806], ["Cs", "4i", 0.4939, 0, 0.2858], ["H", "4i", 0.3305, 0, 0.6635], ["Br", "2a", 0, 0, 0], ["F", "2c", 0, 0, 0.5], ["F", "4i", 0.335, 0, 0.1736]], "relaxed_in": "r²SCAN+rVV10", "starting_structure": "a calculated one from the Alexandria database"}, "ground_state": {"method": "r²SCAN+rVV10", "program": "our DFT code", "energy_above_hull_meV_per_atom": 45, "magnetic_order": "none"}, "run_times": {"this_property": ["Our DFT code, r²SCAN+rVV10 single point with Bader charges (12 atoms, 108 k-points): 17 s on 16 vCPUs (Intel Xeon)."]}}